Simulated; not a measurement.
{"formula": "Zr10Sn3Sb3", "space_group": "P-62m", "property": "electric field gradients and quadrupole couplings", "method": {"name": "r²SCAN", "program": "dft", "known_error": "In our tests on 74 crystals, 83 quadrupole couplings of various elements lay typically 10% from the measured ones, and within 25% four times in five, though small ones can be far off."}, "notes": ["The gradients are for atoms at rest. Vzz is the tensor's principal value of largest size. A coupling is the size of eQVzz/h, for the isotope's tabulated quadrupole moment Q (Stone, IAEA, INDC(NDS)-0833, 2021). A site's number counts its element's sites in the structure's order.", "Spin–orbit coupling is left out, which can move the gradients at and beside Sn and Sb. In our tests it moved some heavy elements' by next to nothing, and Bi's in Bi₂Se₃ by over half."], "caution": "Some of these results are doubtful; see the notes after them.", "values": {"sites": {"Zr1": {"Vzz_1e21_V_per_m2": -6.22, "asymmetry": 0.04, "isotope": "91Zr", "quadrupole_coupling_size_MHz": 26.5, "highest_NQR_line_MHz": 7.94}, "Zr2": {"Vzz_1e21_V_per_m2": 3.69, "asymmetry": 0.73, "isotope": "91Zr", "quadrupole_coupling_size_MHz": 15.7, "highest_NQR_line_MHz": 4.35}, "Zr3": {"Vzz_1e21_V_per_m2": null}, "Sn": {"Vzz_1e21_V_per_m2": 10.4, "asymmetry": 0.85}, "Sb": {"Vzz_1e21_V_per_m2": -9.57, "asymmetry": 0.88, "Vzz_axis": "at right angles to c", "isotope": "121Sb", "quadrupole_coupling_size_MHz": 126, "highest_NQR_line_MHz": 33.9}}}, "structure": {"cell": {"a": 8.508, "c": 5.778}, "sites": [["Zr", "3f", 0.2536, 0, 0], ["Zr", "3g", 0.7503, 0, 0.5], ["Zr", "4h", "1/3", "2/3", 0.2492], ["Sn", "3f", 0.6125, 0, 0], ["Sb", "3g", 0.3897, 0, 0.5]], "relaxed_in": "r²SCAN", "starting_structure": "a calculated one from the Alexandria database"}, "ground_state": {"method": "r²SCAN", "program": "dft", "energy_above_hull_meV_per_atom": 10, "magnetic_order": "none"}, "notes_on_the_results": {"notes": ["In 10²¹ V/m², Vzz comes out as −1.02 (asymmetry 0.00) at Zr3. That isn't given as a value, since it changes much with the k-points.", "By Löwdin's projections, Sb's p orbital along the axis of Vzz holds 1.26 electrons, and the two across it 1.21 each on average. These counts move charge from anions to cations, so they compare only between sites with like neighbours, and to about 0.03 electron. In our tests an imbalance of under 0.2 electron followed the gradient poorly.", "At Zr1, Zr2 and Sn, a coarser mesh of k-points may change the gradient by up to a quarter, or by 0.04 × 10²¹ V/m² where it is small.", "Where the asymmetry is near 1, Vzz's sign and axis say little."]}, "run_times": {"this_property": ["r²SCAN single point with electric field gradients (16 atoms, 704 k-points): 29 s on 16 vCPUs (AMD EPYC).", "r²SCAN single point with electric field gradients (16 atoms, 324 k-points): 58 s on 4 vCPUs (Intel Xeon).", "r²SCAN single point (16 atoms, 324 k-points): 71 s on 4 vCPUs (AMD EPYC).", "Together these used 16 vCPU-minutes."]}}